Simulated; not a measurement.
{"formula": "SrPdSi3", "space_group": "I4mm", "property": "surface energy and work function", "of": {"face": "(1 0 0)", "termination": "SrPdSi3, with SrPdSi3 at 2.15 Å beneath it as cut"}, "method": {"name": "r²SCAN on a slab", "program": "dft", "known_error": "In our r²SCAN tests, work functions were 0.2 eV too low on average and up to 0.7 (37 faces of 16 crystals), and five elements' mean surface energies within 21% of measurement; compounds' are untested."}, "notes": ["The surface stress is rough: in our test on one face of a metal, it went from 0.8 to 1.9 N/m with the mesh and the thickness.", "The cut breaks 18.5 Sr–Si (3.23 to 3.35 Å), 9.3 Sr–Pd (3.36 Å), 4.6 Pd–Si (2.44 Å) and 4.6 Si–Si (2.55 Å) bonds per nm², for the two new faces together.", "The slab is bare and stoichiometric. A learned potential (PET-OMat) chose its cut and starting positions, from which r²SCAN relaxed it. A reconstruction may have been missed, and no other thickness was tried."], "values": {"surface_energy_J_per_m2": 0.87, "work_function_eV": 3.73, "tensile_surface_stress_averaged_over_directions_N_per_m": 1.3, "outer_atoms_move_out_from_slab_middle_A": {"Sr": 0.02, "Pd": -0.16, "Si": {"least": -0.23, "greatest": 0.05}}}, "structure": {"cell": {"a": 4.303, "c": 10.038}, "sites": [["Sr", "2a", 0, 0, 0], ["Pd", "2a", 0, 0, 0.3585], ["Si", "2a", 0, 0, 0.607], ["Si", "4b", 0, 0.5, 0.244]], "relaxed_in": "r²SCAN", "starting_structure": "a calculated one from the Materials Cloud three-dimensional crystals database, as copied in the data set Massive Atomic Diversity", "slab": {"atoms": 30, "thickness_A": 12.9, "surface_cell": {"a": 4.3, "b": 10.04, "gamma": 90.0}}}, "ground_state": {"method": "r²SCAN", "program": "dft", "energy_above_hull_meV_per_atom": 8, "magnetic_order": "none"}, "run_times": {"this_property": ["The learned potential PET-OMat, first guess at the structure, which DFT may not use (5 atoms): 10 s on 4 vCPUs (AMD EPYC).", "The learned potential PET-OMat, screening and relaxations of candidate slabs, 3 runs (at most 112 atoms): from 24 s (1 face) to 2.0 min (12 faces) on 16 vCPUs, summing to 3.6 min.", "r²SCAN relaxation in a fixed cell, 5 runs (cell with vacuum): from 12 s (15 atoms, 81 k-points, 4 steps) to 2.5 min (40 atoms, 35 k-points, 5 steps) on 16 vCPUs (AMD EPYC), summing to 4.6 min.", "r²SCAN single point, 7 runs: from 25 s (10 atoms, 1,053 k-points) to 2.2 min (40 atoms, 70 k-points, cell with vacuum) on 16 vCPUs (AMD EPYC), summing to 6.8 min.", "r²SCAN single point, 3 runs: from 26 s (5 atoms, 13×13×13 k-mesh) to 90 s (5 atoms, 2,873 k-points) on 4 vCPUs (AMD EPYC), summing to 2.5 min.", "Together these used 4.2 vCPU-hours.", "These runs were for 5 cuts of its faces together."]}}